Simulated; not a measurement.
{"material": "amorphous P₀.₇Lu₀.₃O₂.₂ on GaN", "family": "amorphous insulators on GaN and silicon carbide", "design": {"channel": "GaN", "host": "P", "guest": "Lu", "share": 0.3, "nitrogen": 0}, "what": "one periodic stack of amorphous P₀.₇Lu₀.₃O₂.₂ and GaN(0001), with two interfaces", "formula": "Ga120Lu11H18N120O88P25", "method": "Quenched from the melt with the learned potential PET-MAD, and partly relaxed in r²SCAN with the channel's inner planes held. The barriers use this stack's line-up, HSE06 edges for the channel, and dielectric-dependent PBE0 edges for the vibrating glass. The channel is two mirrored halves, whose backs are capped with hydrogen and face each other across a gap.", "check_against_measurements": {"summary": "Barriers for holes were compared with 18 photoemission values from three groups, mostly of simple oxides on GaN. A change of insulator within one group's values was 0.63 eV off, against 1.03 eV for predicting no change, but among the metal oxides alone it was hardly better than predicting no change. Barriers for electrons failed the same check (1.6 eV off, no better than no change), and oxynitrides, the interface's own dipole and the other properties are unchecked.", "properties": {"barrier for holes": {"bar": "missed, with an error in a change of 0.63 eV, where 0.5 was allowed and predicting no change gives 1.03", "least_change_taken_as_resolved": "0.65 eV"}}, "failed": {"barrier for electrons": "an error in a change of 1.63 eV, against a bar of 0.50 and 1.60 for predicting no change"}}, "known_limit": "Against 12 measured cases on GaN and SiC, ten of this method's conduction edges were within about 0.8 eV, as often high as low. MgO's was about 3 eV too low, and that of an oxide of Al and Ti 1.5 eV too high. So a change in the barrier for electrons between insulators was no better than predicting none.", "caveats": ["By our own rule, a cell is partly crystallised if its cations' strongest Bragg peak is over half a perfect crystal's. Glassy ones have 0.15 to 0.4 of it, and some lie between.", "The hybrid's gaps of these glasses can miss those of real films by about 2 eV either way. Silica's is 9.9 eV against a measured 8.9 (Afanas'ev and Stesmans, 2000), and MgO's barriers on GaN are 2.3 eV for holes and 0.1 for electrons, against a measured 1.2 and 2.8 (Supardan and colleagues, 2019)."], "quench_ps": 14.1, "partly_crystallised": false, "strongest_bragg_peak_of_the_cations": 0.221, "barriers_ev": {"electrons": 4.219, "holes": 1.794}, "r2scan_gap_at_one_k_point_ev": 2.277, "largest_force_left_ev_angstrom": 0.289, "structure_from_learned_potential": {"lattice_angstrom": [[9.567, 5.524, 0.0], [-9.567, 5.524, 0.0], [0.0, 0.0, 47.664]], "sites_fractional": [["Ga", 0.0007, 0.4994, 0.5861], ["Ga", 0.164, 0.8338, 0.5859], ["Ga", 0.998, 0.9968, 0.5874], ["Ga", 0.1623, 0.3307, 0.5873], ["Ga", 0.332, 0.6636, 0.5873], ["Ga", 0.3328, 0.1715, 0.5877], ["Ga", 0.5011, 0.5004, 0.5892], ["Ga", 0.6704, 0.8355, 0.5887], ["Ga", 0.4945, 0.9973, 0.5906], ["Ga", 0.6666, 0.3404, 0.5888], ["Ga", 0.8343, 0.6632, 0.5866], ["Ga", 0.831, 0.1671, 0.5867], ["N", 0.1683, 0.6678, 0.5748], ["N", 0.3329, 0.003, 0.5757], ["N", 0.1632, 0.1648, 0.5751], ["N", 0.3317, 0.4959, 0.5751], ["N", 0.5005, 0.8335, 0.5763], ["N", 0.4974, 0.3352, 0.5742], ["N", 0.6677, 0.6672, 0.5756], ["N", 0.8341, 0.002, 0.5746], ["N", 0.6605, 0.1661, 0.5769], ["N", 0.837, 0.5005, 0.5736], ["N", 0.9975, 0.8322, 0.5729], ["N", 0.9984, 0.3321, 0.573], ["Ga", 0.1668, 0.6665, 0.5336], ["Ga", 0.334, 0.0011, 0.5343], ["Ga", 0.1662, 0.1663, 0.534], ["Ga", 0.3334, 0.4989, 0.5341], ["Ga", 0.5005, 0.8339, 0.5346], ["Ga", 0.4998, 0.3341, 0.5339], ["Ga", 0.6666, 0.6666, 0.5343], ["Ga", 0.8338, 0.0003, 0.5338], ["Ga", 0.6652, 0.1668, 0.5348], ["Ga", 0.8337, 0.4999, 0.5334], ["Ga", 0.9994, 0.8332, 0.533], ["Ga", 0.0, 0.3331, 0.5331], ["N", 0.0, 0.5, 0.5207], ["N", 0.1667, 0.8333, 0.5207], ["N", 0.0, 0.0, 0.5207], ["N", 0.1667, 0.3333, 0.5207], ["N", 0.3333, 0.6667, 0.5207], ["N", 0.3333, 0.1667, 0.5207], ["N", 0.5, 0.5, 0.5207], ["N", 0.6667, 0.8333, 0.5207], ["N", 0.5, 0.0, 0.5207], ["N", 0.6667, 0.3333, 0.5207], ["N", 0.8333, 0.6667, 0.5207], ["N", 0.8333, 0.1667, 0.5207], ["Ga", 0.0, 0.5, 0.4797], ["Ga", 0.1667, 0.8333, 0.4797], ["Ga", 0.0, 0.0, 0.4797], ["Ga", 0.1667, 0.3333, 0.4797], ["Ga", 0.3333, 0.6667, 0.4797], ["Ga", 0.3333, 0.1667, 0.4797], ["Ga", 0.5, 0.5, 0.4797], ["Ga", 0.6667, 0.8333, 0.4797], ["Ga", 0.5, 0.0, 0.4797], ["Ga", 0.6667, 0.3333, 0.4797], ["Ga", 0.8333, 0.6667, 0.4797], ["Ga", 0.8333, 0.1667, 0.4797], ["N", 0.1667, 0.6667, 0.4662], ["N", 0.3333, 1.0, 0.4662], ["N", 0.1667, 0.1667, 0.4662], ["N", 0.3333, 0.5, 0.4662], ["N", 0.5, 0.8333, 0.4662], ["N", 0.5, 0.3333, 0.4662], ["N", 0.6667, 0.6667, 0.4662], ["N", 0.8333, 1.0, 0.4662], ["N", 0.6667, 0.1667, 0.4662], ["N", 0.8333, 0.5, 0.4662], ["N", 0.0, 0.8333, 0.4662], ["N", 1.0, 0.3333, 0.4662], ["Ga", 0.1667, 0.6667, 0.4252], ["Ga", 0.3333, 1.0, 0.4252], ["Ga", 0.1667, 0.1667, 0.4252], ["Ga", 0.3333, 0.5, 0.4252], ["Ga", 0.5, 0.8333, 0.4252], ["Ga", 0.5, 0.3333, 0.4252], ["Ga", 0.6667, 0.6667, 0.4252], ["Ga", 0.8333, 1.0, 0.4252], ["Ga", 0.6667, 0.1667, 0.4252], ["Ga", 0.8333, 0.5, 0.4252], ["Ga", 0.0, 0.8333, 0.4252], ["Ga", 1.0, 0.3333, 0.4252], ["N", 0.0, 0.5, 0.4118], ["N", 0.1667, 0.8333, 0.4118], ["N", 0.0, 0.0, 0.4118], ["N", 0.1667, 0.3333, 0.4118], ["N", 0.3333, 0.6667, 0.4118], ["N", 0.3333, 0.1667, 0.4118], ["N", 0.5, 0.5, 0.4118], ["N", 0.6667, 0.8333, 0.4118], ["N", 0.5, 0.0, 0.4118], ["N", 0.6667, 0.3333, 0.4118], ["N", 0.8333, 0.6667, 0.4118], ["N", 0.8333, 0.1667, 0.4118], ["Ga", 0.0, 0.5, 0.3707], ["Ga", 0.1667, 0.8333, 0.3707], ["Ga", 0.0, 0.0, 0.3707], ["Ga", 0.1667, 0.3333, 0.3707], ["Ga", 0.3333, 0.6667, 0.3707], ["Ga", 0.3333, 0.1667, 0.3707], ["Ga", 0.5, 0.5, 0.3707], ["Ga", 0.6667, 0.8333, 0.3707], ["Ga", 0.5, 0.0, 0.3707], ["Ga", 0.6667, 0.3333, 0.3707], ["Ga", 0.8333, 0.6667, 0.3707], ["Ga", 0.8333, 0.1667, 0.3707], ["N", 0.1667, 0.6667, 0.3573], ["N", 0.3333, 1.0, 0.3573], ["N", 0.1667, 0.1667, 0.3573], ["N", 0.3333, 0.5, 0.3573], ["N", 0.5, 0.8333, 0.3573], ["N", 0.5, 0.3333, 0.3573], ["N", 0.6667, 0.6667, 0.3573], ["N", 0.8333, 1.0, 0.3573], ["N", 0.6667, 0.1667, 0.3573], ["N", 0.8333, 0.5, 0.3573], ["N", 0.0, 0.8333, 0.3573], ["N", 1.0, 0.3333, 0.3573], ["H", 0.3333, 1.0, 0.3359], ["H", 0.1667, 0.1667, 0.3359], ["H", 0.3333, 0.5, 0.3359], ["H", 0.5, 0.8333, 0.3359], ["H", 0.6667, 0.6667, 0.3359], ["H", 0.6667, 0.1667, 0.3359], ["H", 0.8333, 0.5, 0.3359], ["H", 0.0, 0.8333, 0.3359], ["H", 1.0, 0.3333, 0.3359], ["Ga", 0.0018, 0.4998, 0.002], ["Ga", 0.1717, 0.835, 0.9996], ["Ga", 0.0015, 0.0072, 0.9987], ["Ga", 0.1677, 0.3369, 0.0018], ["Ga", 0.3355, 0.6661, 0.0006], ["Ga", 0.3375, 0.1688, 0.0006], ["Ga", 0.502, 0.501, 0.0009], ["Ga", 0.6653, 0.8319, 0.0015], ["Ga", 0.502, 0.0039, 0.0007], ["Ga", 0.668, 0.3338, 0.001], ["Ga", 0.8355, 0.6657, 0.0002], ["Ga", 0.8369, 0.1726, 0.0005], ["N", 0.1695, 0.6683, 0.0134], ["N", 0.3333, 0.0003, 0.014], ["N", 0.1694, 0.1684, 0.0127], ["N", 0.3356, 0.5006, 0.0145], ["N", 0.5, 0.8364, 0.0137], ["N", 0.5019, 0.3363, 0.0141], ["N", 0.6714, 0.6673, 0.014], ["N", 0.833, 0.0013, 0.0125], ["N", 0.6699, 0.1681, 0.0142], ["N", 0.8345, 0.5002, 0.0138], ["N", 0.0028, 0.838, 0.0111], ["N", 0.0012, 0.334, 0.0158], ["Ga", 0.1675, 0.667, 0.0545], ["Ga", 0.3334, 0.9999, 0.0546], ["Ga", 0.1673, 0.1669, 0.0542], ["Ga", 0.3337, 0.5001, 0.0549], ["Ga", 0.4998, 0.834, 0.0546], ["Ga", 0.5002, 0.3339, 0.0547], ["Ga", 0.6673, 0.6663, 0.0547], ["Ga", 0.8335, 0.0006, 0.0541], ["Ga", 0.6674, 0.1668, 0.0547], ["Ga", 0.8331, 0.4996, 0.0547], ["Ga", 0.0007, 0.8343, 0.0537], ["Ga", 0.9999, 0.3332, 0.0555], ["N", 0.0, 0.5, 0.0679], ["N", 0.1667, 0.8333, 0.0679], ["N", 0.0, 0.0, 0.0679], ["N", 0.1667, 0.3333, 0.0679], ["N", 0.3333, 0.6667, 0.0679], ["N", 0.3333, 0.1667, 0.0679], ["N", 0.5, 0.5, 0.0679], ["N", 0.6667, 0.8333, 0.0679], ["N", 0.5, 0.0, 0.0679], ["N", 0.6667, 0.3333, 0.0679], ["N", 0.8333, 0.6667, 0.0679], ["N", 0.8333, 0.1667, 0.0679], ["Ga", 0.0, 0.5, 0.109], ["Ga", 0.1667, 0.8333, 0.109], ["Ga", 0.0, 0.0, 0.109], ["Ga", 0.1667, 0.3333, 0.109], ["Ga", 0.3333, 0.6667, 0.109], ["Ga", 0.3333, 0.1667, 0.109], ["Ga", 0.5, 0.5, 0.109], ["Ga", 0.6667, 0.8333, 0.109], ["Ga", 0.5, 0.0, 0.109], ["Ga", 0.6667, 0.3333, 0.109], ["Ga", 0.8333, 0.6667, 0.109], ["Ga", 0.8333, 0.1667, 0.109], ["N", 0.1667, 0.6667, 0.1224], ["N", 0.3333, 1.0, 0.1224], ["N", 0.1667, 0.1667, 0.1224], ["N", 0.3333, 0.5, 0.1224], ["N", 0.5, 0.8333, 0.1224], ["N", 0.5, 0.3333, 0.1224], ["N", 0.6667, 0.6667, 0.1224], ["N", 0.8333, 1.0, 0.1224], ["N", 0.6667, 0.1667, 0.1224], ["N", 0.8333, 0.5, 0.1224], ["N", 0.0, 0.8333, 0.1224], ["N", 1.0, 0.3333, 0.1224], ["Ga", 0.1667, 0.6667, 0.1635], ["Ga", 0.3333, 1.0, 0.1635], ["Ga", 0.1667, 0.1667, 0.1635], ["Ga", 0.3333, 0.5, 0.1635], ["Ga", 0.5, 0.8333, 0.1635], ["Ga", 0.5, 0.3333, 0.1635], ["Ga", 0.6667, 0.6667, 0.1635], ["Ga", 0.8333, 1.0, 0.1635], ["Ga", 0.6667, 0.1667, 0.1635], ["Ga", 0.8333, 0.5, 0.1635], ["Ga", 0.0, 0.8333, 0.1635], ["Ga", 1.0, 0.3333, 0.1635], ["N", 0.0, 0.5, 0.1769], ["N", 0.1667, 0.8333, 0.1769], ["N", 0.0, 0.0, 0.1769], ["N", 0.1667, 0.3333, 0.1769], ["N", 0.3333, 0.6667, 0.1769], ["N", 0.3333, 0.1667, 0.1769], ["N", 0.5, 0.5, 0.1769], ["N", 0.6667, 0.8333, 0.1769], ["N", 0.5, 0.0, 0.1769], ["N", 0.6667, 0.3333, 0.1769], ["N", 0.8333, 0.6667, 0.1769], ["N", 0.8333, 0.1667, 0.1769], ["Ga", 0.0, 0.5, 0.218], ["Ga", 0.1667, 0.8333, 0.218], ["Ga", 0.0, 0.0, 0.218], ["Ga", 0.1667, 0.3333, 0.218], ["Ga", 0.3333, 0.6667, 0.218], ["Ga", 0.3333, 0.1667, 0.218], ["Ga", 0.5, 0.5, 0.218], ["Ga", 0.6667, 0.8333, 0.218], ["Ga", 0.5, 0.0, 0.218], ["Ga", 0.6667, 0.3333, 0.218], ["Ga", 0.8333, 0.6667, 0.218], ["Ga", 0.8333, 0.1667, 0.218], ["N", 0.1667, 0.6667, 0.2314], ["N", 0.3333, 1.0, 0.2314], ["N", 0.1667, 0.1667, 0.2314], ["N", 0.3333, 0.5, 0.2314], ["N", 0.5, 0.8333, 0.2314], ["N", 0.5, 0.3333, 0.2314], ["N", 0.6667, 0.6667, 0.2314], ["N", 0.8333, 1.0, 0.2314], ["N", 0.6667, 0.1667, 0.2314], ["N", 0.8333, 0.5, 0.2314], ["N", 0.0, 0.8333, 0.2314], ["N", 1.0, 0.3333, 0.2314], ["H", 0.3333, 1.0, 0.2528], ["H", 0.1667, 0.1667, 0.2528], ["H", 0.3333, 0.5, 0.2528], ["H", 0.5, 0.8333, 0.2528], ["H", 0.6667, 0.6667, 0.2528], ["H", 0.6667, 0.1667, 0.2528], ["H", 0.8333, 0.5, 0.2528], ["H", 0.0, 0.8333, 0.2528], ["H", 1.0, 0.3333, 0.2528], ["Lu", 0.3741, 0.11, 0.8856], ["Lu", 0.9162, 0.2074, 0.8322], ["O", 0.0388, 0.4415, 0.8279], ["O", 0.0414, 0.4921, 0.7063], ["O", 0.7826, 0.6533, 0.9121], ["O", 0.4669, 0.4395, 0.7731], ["O", 0.6631, 0.946, 0.8788], ["O", 0.2452, 0.2129, 0.6749], ["O", 0.1414, 0.35, 0.964], ["O", 0.2346, 0.4392, 0.7213], ["P", 0.9713, 0.4631, 0.8553], ["P", 0.1906, 0.8056, 0.9296], ["O", 0.4788, 0.8232, 0.8453], ["O", 0.3686, 0.6563, 0.9626], ["O", 0.7903, 0.2693, 0.703], ["O", 0.5468, 0.5857, 0.8613], ["O", 0.3607, 0.657, 0.8062], ["O", 0.0525, 0.0782, 0.9087], ["O", 0.6696, 0.4156, 0.6218], ["P", 0.1639, 0.5182, 0.729], ["O", 0.3149, 0.6285, 0.6256], ["Lu", 0.6875, 0.7653, 0.8908], ["O", 0.7519, 0.3334, 0.811], ["O", 0.3038, 0.4486, 0.8818], ["O", 0.0101, 0.1345, 0.8589], ["O", 0.0076, 0.8219, 0.6676], ["P", 0.9905, 0.3299, 0.6345], ["O", 0.9839, 0.3295, 0.6677], ["O", 0.9046, 0.8843, 0.8737], ["P", 0.4072, 0.964, 0.6592], ["P", 0.5064, 0.1736, 0.9516], ["O", 0.4938, 0.3344, 0.6672], ["O", 0.0047, 0.4686, 0.6247], ["O", 0.7631, 0.7104, 0.747], ["O", 0.5048, 0.6667, 0.9199], ["O", 0.0102, 0.4818, 0.9638], ["Lu", 0.3787, 0.3921, 0.7004], ["O", 0.1707, 0.0426, 0.8676], ["O", 0.3464, 0.512, 0.6684], ["O", 0.4553, 0.9247, 0.8013], ["P", 0.9488, 0.9883, 0.9328], ["O", 0.9055, 0.1358, 0.7319], ["O", 0.2867, 0.8244, 0.6684], ["O", 0.3419, 0.0656, 0.659], ["O", 0.8836, 0.6204, 0.7187], ["P", 0.3786, 0.7932, 0.8188], ["O", 0.5081, 0.1766, 0.9202], ["O", 0.9387, 0.1825, 0.7871], ["P", 0.6839, 0.8384, 0.6564], ["O", 0.71, 0.0886, 0.7619], ["O", 0.2344, 0.7637, 0.8271], ["O", 0.7132, 0.8873, 0.6257], ["P", 0.0064, 0.8317, 0.636], ["O", 0.976, 0.8623, 0.9379], ["O", 0.0823, 0.5619, 0.8751], ["O", 0.6904, 0.062, 0.8319], ["O", 0.0008, 0.0619, 0.9608], ["P", 0.6997, 0.8056, 0.7563], ["Lu", 0.1196, 0.6067, 0.795], ["Lu", 0.2072, 0.5324, 0.9048], ["O", 0.8766, 0.316, 0.8656], ["O", 0.513, 0.2353, 0.7754], ["Lu", 0.5131, 0.5641, 0.8099], ["O", 0.6359, 0.3067, 0.963], ["O", 0.335, 0.2287, 0.6247], ["O", 0.2359, 0.7818, 0.7676], ["P", 0.3545, 0.2125, 0.6559], ["O", 0.4556, 0.965, 0.6288], ["O", 0.5053, 0.5631, 0.6269], ["P", 0.9068, 0.3851, 0.6878], ["O", 0.8328, 0.9441, 0.7674], ["O", 0.6116, 0.741, 0.7816], ["O", 0.4302, 0.2896, 0.7314], ["O", 0.8026, 0.9326, 0.9236], ["O", 0.8473, 0.6344, 0.9619], ["O", 0.8523, 0.2039, 0.6252], ["P", 0.4149, 0.6083, 0.6444], ["P", 0.5035, 0.6613, 0.9517], ["O", 0.5286, 0.0296, 0.6791], ["P", 0.8011, 0.4895, 0.8147], ["Lu", 0.7023, 0.5251, 0.6572], ["P", 0.0324, 0.0285, 0.875], ["O", 0.6404, 0.8364, 0.731], ["O", 0.7227, 0.7298, 0.6634], ["P", 0.4119, 0.4346, 0.8641], ["O", 0.2582, 0.6796, 0.722], ["O", 0.2344, 0.9378, 0.9137], ["Lu", 0.6044, 0.1302, 0.7941], ["O", 0.5034, 0.5281, 0.9623], ["O", 0.1925, 0.8243, 0.9614], ["O", 0.0252, 0.3603, 0.9211], ["O", 0.874, 0.6937, 0.6254], ["O", 0.6871, 0.5255, 0.8158], ["O", 0.0246, 0.6879, 0.9229], ["O", 0.0032, 0.9618, 0.6258], ["P", 0.8959, 0.6993, 0.9332], ["O", 0.508, 0.0417, 0.9627], ["O", 0.3595, 0.3969, 0.8338], ["P", 0.5889, 0.9788, 0.8565], ["P", 0.512, 0.3485, 0.758], ["O", 0.6328, 0.7912, 0.9639], ["P", 0.2954, 0.8334, 0.739], ["P", 0.7404, 0.5818, 0.7284], ["O", 0.8805, 0.531, 0.8452], ["P", 0.8575, 0.1008, 0.7616], ["O", 0.7356, 0.9583, 0.6765], ["O", 0.4483, 0.93, 0.7355], ["O", 0.6781, 0.4526, 0.7494], ["O", 0.116, 0.3155, 0.6261], ["O", 0.8779, 0.4881, 0.6724], ["O", 0.1345, 0.8288, 0.624], ["Lu", 0.0891, 0.7233, 0.6919], ["O", 0.2657, 0.7318, 0.9199], ["O", 0.9163, 0.5788, 0.794], ["O", 0.5149, 0.7572, 0.6577], ["O", 0.4423, 0.3253, 0.8765], ["Lu", 0.6646, 0.0305, 0.7118], ["O", 0.371, 0.1696, 0.9627], ["O", 0.1005, 0.4901, 0.7574], ["O", 0.5041, 0.048, 0.8634], ["P", 0.0081, 0.3484, 0.9526], ["O", 0.8718, 0.2184, 0.9624], ["O", 0.6302, 0.543, 0.7056], ["O", 0.2019, 0.8718, 0.7224]]}, "structure_after_r2scan": {"lattice_angstrom": [[9.567, 5.524, 0.0], [-9.567, 5.524, 0.0], [0.0, 0.0, 47.664]], "sites_fractional": [["Ga", 0.0022, 0.499, 0.5861], ["Ga", 0.1637, 0.8334, 0.5861], ["Ga", 0.9962, 0.9954, 0.5874], ["Ga", 0.1652, 0.3318, 0.5877], ["Ga", 0.3338, 0.6627, 0.588], ["Ga", 0.3311, 0.1683, 0.5871], ["Ga", 0.5142, 0.4972, 0.5932], ["Ga", 0.6691, 0.8365, 0.5891], ["Ga", 0.4932, 0.9973, 0.591], ["Ga", 0.6634, 0.3443, 0.588], ["Ga", 0.8311, 0.6599, 0.5883], ["Ga", 0.8311, 0.1678, 0.587], ["N", 0.1694, 0.6677, 0.5751], ["N", 0.3324, 0.0012, 0.5754], ["N", 0.1619, 0.1637, 0.5753], ["N", 0.337, 0.496, 0.5764], ["N", 0.5, 0.8349, 0.5764], ["N", 0.4934, 0.3302, 0.5732], ["N", 0.6684, 0.6697, 0.5762], ["N", 0.8333, 0.0026, 0.5748], ["N", 0.6606, 0.1684, 0.5777], ["N", 0.8381, 0.5, 0.5739], ["N", 0.9957, 0.83, 0.5733], ["N", 0.9999, 0.3319, 0.5732], ["Ga", 0.1673, 0.6667, 0.5339], ["Ga", 0.334, 0.0009, 0.5342], ["Ga", 0.166, 0.1664, 0.5342], ["Ga", 0.3348, 0.4988, 0.5352], ["Ga", 0.5003, 0.8339, 0.5348], ["Ga", 0.499, 0.3341, 0.5336], ["Ga", 0.6662, 0.6664, 0.535], ["Ga", 0.8336, 0.0002, 0.534], ["Ga", 0.6649, 0.1671, 0.5351], ["Ga", 0.834, 0.5005, 0.5336], ["Ga", 0.9988, 0.8326, 0.5334], ["Ga", 0.0004, 0.3331, 0.5332], ["N", 0.0, 0.5, 0.5207], ["N", 0.1667, 0.8333, 0.5207], ["N", 0.0, 0.0, 0.5207], ["N", 0.1667, 0.3333, 0.5207], ["N", 0.3333, 0.6667, 0.5207], ["N", 0.3333, 0.1667, 0.5207], ["N", 0.5, 0.5, 0.5207], ["N", 0.6667, 0.8333, 0.5207], ["N", 0.5, 0.0, 0.5207], ["N", 0.6667, 0.3333, 0.5207], ["N", 0.8333, 0.6667, 0.5207], ["N", 0.8333, 0.1667, 0.5207], ["Ga", 0.0, 0.5, 0.4797], ["Ga", 0.1667, 0.8333, 0.4797], ["Ga", 0.0, 0.0, 0.4797], ["Ga", 0.1667, 0.3333, 0.4797], ["Ga", 0.3333, 0.6667, 0.4797], ["Ga", 0.3333, 0.1667, 0.4797], ["Ga", 0.5, 0.5, 0.4797], ["Ga", 0.6667, 0.8333, 0.4797], ["Ga", 0.5, 0.0, 0.4797], ["Ga", 0.6667, 0.3333, 0.4797], ["Ga", 0.8333, 0.6667, 0.4797], ["Ga", 0.8333, 0.1667, 0.4797], ["N", 0.1667, 0.6667, 0.4662], ["N", 0.3333, 1.0, 0.4662], ["N", 0.1667, 0.1667, 0.4662], ["N", 0.3333, 0.5, 0.4662], ["N", 0.5, 0.8333, 0.4662], ["N", 0.5, 0.3333, 0.4662], ["N", 0.6667, 0.6667, 0.4662], ["N", 0.8333, 1.0, 0.4662], ["N", 0.6667, 0.1667, 0.4662], ["N", 0.8333, 0.5, 0.4662], ["N", 0.0, 0.8333, 0.4662], ["N", 1.0, 0.3333, 0.4662], ["Ga", 0.1667, 0.6667, 0.4252], ["Ga", 0.3333, 1.0, 0.4252], ["Ga", 0.1667, 0.1667, 0.4252], ["Ga", 0.3333, 0.5, 0.4252], ["Ga", 0.5, 0.8333, 0.4252], ["Ga", 0.5, 0.3333, 0.4252], ["Ga", 0.6667, 0.6667, 0.4252], ["Ga", 0.8333, 1.0, 0.4252], ["Ga", 0.6667, 0.1667, 0.4252], ["Ga", 0.8333, 0.5, 0.4252], ["Ga", 0.0, 0.8333, 0.4252], ["Ga", 1.0, 0.3333, 0.4252], ["N", 0.0, 0.5, 0.4118], ["N", 0.1667, 0.8333, 0.4118], ["N", 0.0, 0.0, 0.4118], ["N", 0.1667, 0.3333, 0.4118], ["N", 0.3333, 0.6667, 0.4118], ["N", 0.3333, 0.1667, 0.4118], ["N", 0.5, 0.5, 0.4118], ["N", 0.6667, 0.8333, 0.4118], ["N", 0.5, 0.0, 0.4118], ["N", 0.6667, 0.3333, 0.4118], ["N", 0.8333, 0.6667, 0.4118], ["N", 0.8333, 0.1667, 0.4118], ["Ga", 0.0, 0.5, 0.3707], ["Ga", 0.1667, 0.8333, 0.3707], ["Ga", 0.0, 0.0, 0.3707], ["Ga", 0.1667, 0.3333, 0.3707], ["Ga", 0.3333, 0.6667, 0.3707], ["Ga", 0.3333, 0.1667, 0.3707], ["Ga", 0.5, 0.5, 0.3707], ["Ga", 0.6667, 0.8333, 0.3707], ["Ga", 0.5, 0.0, 0.3707], ["Ga", 0.6667, 0.3333, 0.3707], ["Ga", 0.8333, 0.6667, 0.3707], ["Ga", 0.8333, 0.1667, 0.3707], ["N", 0.1667, 0.6667, 0.3573], ["N", 0.3333, 1.0, 0.3573], ["N", 0.1667, 0.1667, 0.3573], ["N", 0.3333, 0.5, 0.3573], ["N", 0.5, 0.8333, 0.3573], ["N", 0.5, 0.3333, 0.3573], ["N", 0.6667, 0.6667, 0.3573], ["N", 0.8333, 1.0, 0.3573], ["N", 0.6667, 0.1667, 0.3573], ["N", 0.8333, 0.5, 0.3573], ["N", 0.0, 0.8333, 0.3573], ["N", 1.0, 0.3333, 0.3573], ["H", 0.3333, 1.0, 0.3359], ["H", 0.1667, 0.1667, 0.3359], ["H", 0.3333, 0.5, 0.3359], ["H", 0.5, 0.8333, 0.3359], ["H", 0.6667, 0.6667, 0.3359], ["H", 0.6667, 0.1667, 0.3359], ["H", 0.8333, 0.5, 0.3359], ["H", 0.0, 0.8333, 0.3359], ["H", 1.0, 0.3333, 0.3359], ["Ga", 0.0006, 0.4991, 0.0019], ["Ga", 0.1701, 0.8344, 0.9997], ["Ga", 0.9999, 0.0066, 0.9984], ["Ga", 0.167, 0.3363, 0.0018], ["Ga", 0.3325, 0.6651, 0.0007], ["Ga", 0.3366, 0.1679, 0.0003], ["Ga", 0.5005, 0.5, 0.001], ["Ga", 0.6627, 0.8304, 0.0011], ["Ga", 0.5007, 0.0031, 0.0004], ["Ga", 0.6667, 0.3329, 0.0005], ["Ga", 0.8347, 0.6642, 0.0002], ["Ga", 0.8358, 0.1721, 0.0002], ["N", 0.1676, 0.6676, 0.0136], ["N", 0.3324, 0.9997, 0.014], ["N", 0.1684, 0.1675, 0.0126], ["N", 0.3345, 0.5004, 0.0146], ["N", 0.4979, 0.8352, 0.0136], ["N", 0.501, 0.3357, 0.0141], ["N", 0.6705, 0.6668, 0.0139], ["N", 0.831, 0.0002, 0.0123], ["N", 0.6689, 0.1675, 0.0141], ["N", 0.8333, 0.4986, 0.0139], ["N", 0.0014, 0.8377, 0.0112], ["N", 0.0003, 0.3333, 0.0158], ["Ga", 0.1672, 0.6669, 0.0545], ["Ga", 0.3333, 0.9999, 0.0545], ["Ga", 0.1672, 0.1667, 0.054], ["Ga", 0.3335, 0.5, 0.0549], ["Ga", 0.4994, 0.834, 0.0545], ["Ga", 0.5002, 0.3338, 0.0546], ["Ga", 0.6672, 0.6663, 0.0546], ["Ga", 0.8331, 0.0004, 0.0539], ["Ga", 0.6673, 0.1668, 0.0545], ["Ga", 0.8329, 0.4992, 0.0546], ["Ga", 0.0004, 0.8344, 0.0536], ["Ga", 0.9998, 0.3331, 0.0554], ["N", 0.0, 0.5, 0.0679], ["N", 0.1667, 0.8333, 0.0679], ["N", 0.0, 0.0, 0.0679], ["N", 0.1667, 0.3333, 0.0679], ["N", 0.3333, 0.6667, 0.0679], ["N", 0.3333, 0.1667, 0.0679], ["N", 0.5, 0.5, 0.0679], ["N", 0.6667, 0.8333, 0.0679], ["N", 0.5, 0.0, 0.0679], ["N", 0.6667, 0.3333, 0.0679], ["N", 0.8333, 0.6667, 0.0679], ["N", 0.8333, 0.1667, 0.0679], ["Ga", 0.0, 0.5, 0.109], ["Ga", 0.1667, 0.8333, 0.109], ["Ga", 0.0, 0.0, 0.109], ["Ga", 0.1667, 0.3333, 0.109], ["Ga", 0.3333, 0.6667, 0.109], ["Ga", 0.3333, 0.1667, 0.109], ["Ga", 0.5, 0.5, 0.109], ["Ga", 0.6667, 0.8333, 0.109], ["Ga", 0.5, 0.0, 0.109], ["Ga", 0.6667, 0.3333, 0.109], ["Ga", 0.8333, 0.6667, 0.109], ["Ga", 0.8333, 0.1667, 0.109], ["N", 0.1667, 0.6667, 0.1224], ["N", 0.3333, 1.0, 0.1224], ["N", 0.1667, 0.1667, 0.1224], ["N", 0.3333, 0.5, 0.1224], ["N", 0.5, 0.8333, 0.1224], ["N", 0.5, 0.3333, 0.1224], ["N", 0.6667, 0.6667, 0.1224], ["N", 0.8333, 1.0, 0.1224], ["N", 0.6667, 0.1667, 0.1224], ["N", 0.8333, 0.5, 0.1224], ["N", 0.0, 0.8333, 0.1224], ["N", 1.0, 0.3333, 0.1224], ["Ga", 0.1667, 0.6667, 0.1635], ["Ga", 0.3333, 1.0, 0.1635], ["Ga", 0.1667, 0.1667, 0.1635], ["Ga", 0.3333, 0.5, 0.1635], ["Ga", 0.5, 0.8333, 0.1635], ["Ga", 0.5, 0.3333, 0.1635], ["Ga", 0.6667, 0.6667, 0.1635], ["Ga", 0.8333, 1.0, 0.1635], ["Ga", 0.6667, 0.1667, 0.1635], ["Ga", 0.8333, 0.5, 0.1635], ["Ga", 0.0, 0.8333, 0.1635], ["Ga", 1.0, 0.3333, 0.1635], ["N", 0.0, 0.5, 0.1769], ["N", 0.1667, 0.8333, 0.1769], ["N", 0.0, 0.0, 0.1769], ["N", 0.1667, 0.3333, 0.1769], ["N", 0.3333, 0.6667, 0.1769], ["N", 0.3333, 0.1667, 0.1769], ["N", 0.5, 0.5, 0.1769], ["N", 0.6667, 0.8333, 0.1769], ["N", 0.5, 0.0, 0.1769], ["N", 0.6667, 0.3333, 0.1769], ["N", 0.8333, 0.6667, 0.1769], ["N", 0.8333, 0.1667, 0.1769], ["Ga", 0.0, 0.5, 0.218], ["Ga", 0.1667, 0.8333, 0.218], ["Ga", 0.0, 0.0, 0.218], ["Ga", 0.1667, 0.3333, 0.218], ["Ga", 0.3333, 0.6667, 0.218], ["Ga", 0.3333, 0.1667, 0.218], ["Ga", 0.5, 0.5, 0.218], ["Ga", 0.6667, 0.8333, 0.218], ["Ga", 0.5, 0.0, 0.218], ["Ga", 0.6667, 0.3333, 0.218], ["Ga", 0.8333, 0.6667, 0.218], ["Ga", 0.8333, 0.1667, 0.218], ["N", 0.1667, 0.6667, 0.2314], ["N", 0.3333, 1.0, 0.2314], ["N", 0.1667, 0.1667, 0.2314], ["N", 0.3333, 0.5, 0.2314], ["N", 0.5, 0.8333, 0.2314], ["N", 0.5, 0.3333, 0.2314], ["N", 0.6667, 0.6667, 0.2314], ["N", 0.8333, 1.0, 0.2314], ["N", 0.6667, 0.1667, 0.2314], ["N", 0.8333, 0.5, 0.2314], ["N", 0.0, 0.8333, 0.2314], ["N", 1.0, 0.3333, 0.2314], ["H", 0.3333, 1.0, 0.2528], ["H", 0.1667, 0.1667, 0.2528], ["H", 0.3333, 0.5, 0.2528], ["H", 0.5, 0.8333, 0.2528], ["H", 0.6667, 0.6667, 0.2528], ["H", 0.6667, 0.1667, 0.2528], ["H", 0.8333, 0.5, 0.2528], ["H", 0.0, 0.8333, 0.2528], ["H", 1.0, 0.3333, 0.2528], ["Lu", 0.367, 0.1014, 0.8854], ["Lu", 0.9121, 0.205, 0.8332], ["O", 0.0409, 0.4398, 0.8299], ["O", 0.0291, 0.4918, 0.7062], ["O", 0.7755, 0.6467, 0.9134], ["O", 0.4757, 0.4427, 0.7734], ["O", 0.6542, 0.9356, 0.8796], ["O", 0.2488, 0.2236, 0.6734], ["O", 0.1407, 0.3467, 0.9641], ["O", 0.2192, 0.4315, 0.7212], ["P", 0.9743, 0.4598, 0.8576], ["P", 0.1866, 0.8056, 0.9299], ["O", 0.4798, 0.8141, 0.8443], ["O", 0.3568, 0.6472, 0.9625], ["O", 0.7859, 0.2637, 0.7031], ["O", 0.5396, 0.5773, 0.8622], ["O", 0.358, 0.6499, 0.8053], ["O", 0.0446, 0.0659, 0.9087], ["O", 0.6522, 0.46, 0.6156], ["P", 0.1511, 0.5129, 0.7291], ["O", 0.3184, 0.6449, 0.6266], ["Lu", 0.6805, 0.7561, 0.8911], ["O", 0.7493, 0.3226, 0.8145], ["O", 0.2955, 0.4376, 0.8821], ["O", 0.9981, 0.1195, 0.8591], ["O", 0.0162, 0.8345, 0.668], ["P", 0.9914, 0.3317, 0.6348], ["O", 0.9829, 0.3309, 0.6679], ["O", 0.8961, 0.8703, 0.8742], ["P", 0.4069, 0.9678, 0.6601], ["P", 0.5048, 0.1716, 0.9512], ["O", 0.4998, 0.3393, 0.6665], ["O", 0.0046, 0.4698, 0.6248], ["O", 0.7621, 0.7101, 0.7478], ["O", 0.4906, 0.6572, 0.92], ["O", 0.0126, 0.4814, 0.9638], ["Lu", 0.373, 0.3974, 0.7005], ["O", 0.1612, 0.0293, 0.8673], ["O", 0.335, 0.5218, 0.67], ["O", 0.4541, 0.9178, 0.8007], ["P", 0.942, 0.9806, 0.9331], ["O", 0.909, 0.1411, 0.7329], ["O", 0.2858, 0.827, 0.6685], ["O", 0.3437, 0.0709, 0.6623], ["O", 0.8725, 0.6267, 0.7146], ["P", 0.3776, 0.7861, 0.8181], ["O", 0.5057, 0.1731, 0.9199], ["O", 0.9383, 0.1845, 0.788], ["P", 0.6844, 0.8477, 0.6569], ["O", 0.7098, 0.0872, 0.7627], ["O", 0.2356, 0.7589, 0.8275], ["O", 0.7036, 0.8944, 0.626], ["P", 0.0117, 0.84, 0.6365], ["O", 0.9662, 0.8542, 0.9406], ["O", 0.0857, 0.5593, 0.8771], ["O", 0.6872, 0.055, 0.8328], ["O", 0.9955, 0.0598, 0.9606], ["P", 0.7023, 0.8079, 0.7579], ["Lu", 0.1153, 0.5991, 0.796], ["Lu", 0.2174, 0.5351, 0.9068], ["O", 0.88, 0.3125, 0.8678], ["O", 0.522, 0.2384, 0.7738], ["Lu", 0.5145, 0.5614, 0.8111], ["O", 0.6349, 0.3044, 0.9627], ["O", 0.3436, 0.224, 0.6244], ["O", 0.2298, 0.7757, 0.7683], ["P", 0.3588, 0.2161, 0.6561], ["O", 0.4553, 0.9774, 0.6294], ["O", 0.4995, 0.5691, 0.6297], ["P", 0.898, 0.3807, 0.6874], ["O", 0.8369, 0.9471, 0.7678], ["O", 0.6196, 0.7444, 0.7839], ["O", 0.4265, 0.2925, 0.7311], ["O", 0.7952, 0.9237, 0.9243], ["O", 0.8444, 0.6239, 0.9626], ["O", 0.8533, 0.206, 0.6255], ["P", 0.4111, 0.6179, 0.6463], ["P", 0.4935, 0.6549, 0.9518], ["O", 0.5284, 0.0278, 0.6799], ["P", 0.7979, 0.4795, 0.8176], ["Lu", 0.7011, 0.5375, 0.6573], ["P", 0.0231, 0.0152, 0.8749], ["O", 0.6382, 0.8356, 0.733], ["O", 0.7299, 0.7421, 0.6623], ["P", 0.404, 0.4259, 0.8642], ["O", 0.2485, 0.6741, 0.7222], ["O", 0.2255, 0.9398, 0.9154], ["Lu", 0.6013, 0.1265, 0.7948], ["O", 0.4972, 0.5242, 0.9625], ["O", 0.1889, 0.8182, 0.9619], ["O", 0.0277, 0.3601, 0.9212], ["O", 0.8853, 0.6951, 0.6266], ["O", 0.6823, 0.513, 0.8187], ["O", 0.0212, 0.6869, 0.9229], ["O", 0.9945, 0.9617, 0.6259], ["P", 0.8907, 0.6927, 0.934], ["O", 0.506, 0.0396, 0.9625], ["O", 0.354, 0.3918, 0.8337], ["P", 0.5832, 0.9685, 0.8566], ["P", 0.5148, 0.3502, 0.7571], ["O", 0.6207, 0.7866, 0.9638], ["P", 0.2896, 0.8282, 0.7399], ["P", 0.7336, 0.5872, 0.7271], ["O", 0.8802, 0.5247, 0.8477], ["P", 0.8595, 0.1035, 0.7623], ["O", 0.7394, 0.9659, 0.6773], ["O", 0.4427, 0.9231, 0.7362], ["O", 0.6783, 0.4538, 0.7466], ["O", 0.1176, 0.3187, 0.6265], ["O", 0.8613, 0.4749, 0.6709], ["O", 0.1443, 0.8488, 0.624], ["Lu", 0.0889, 0.7272, 0.6922], ["O", 0.2665, 0.7386, 0.9193], ["O", 0.9097, 0.5659, 0.7961], ["O", 0.5161, 0.7634, 0.6605], ["O", 0.4341, 0.316, 0.8763], ["Lu", 0.6598, 0.0277, 0.7134], ["O", 0.3703, 0.1688, 0.9625], ["O", 0.087, 0.485, 0.7574], ["O", 0.4943, 0.0336, 0.8633], ["P", 0.0087, 0.3472, 0.9525], ["O", 0.8712, 0.2188, 0.9623], ["O", 0.6185, 0.554, 0.7055], ["O", 0.1978, 0.8698, 0.7234]]}, "definitions": "The barrier for holes is the channel's valence edge less the insulator's, and that for electrons is the insulator's conduction edge less the channel's. By our own rule, the glass's valence edge passes over one filled level for every 20 anions, which in oxides usually puts it 0.2 to 0.7 eV under the highest, and with nitrogen can put it further. Its conduction edge passes over up to as many empty levels that are spread over fewer than ten atoms.", "run_times": ["r²SCAN and HSE06 on the channel's crystal (4 atoms): 11 s on 16 vCPUs (Intel Xeon).", "melt, quench and vibrations of the glass with PET-MAD, 6 runs (109 atoms): 2,898 to 3,067 s each on 4 vCPUs (AMD EPYC).", "r²SCAN relaxation of the glass in the DFT code, 6 runs (109 atoms): 310 to 985 s each on 16 vCPUs (Intel Xeon).", "levels of the glass in the DFT code, once with HSE06 and twice with dielectric-dependent PBE0, 6 runs (109 atoms): 480 to 812 s each on 16 vCPUs (Intel Xeon).", "melt and quench of the insulator on the channel with PET-MAD, 10 runs (292 atoms): 722 to 2,071 s each on 16 vCPUs (AMD EPYC, Intel Xeon).", "r²SCAN relaxation of the stack in the DFT code, 10 runs (382 atoms): 522 to 1,397 s each on 16 vCPUs (Intel Xeon)."]}